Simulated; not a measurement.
{"formula": "Cs2NiCo3F12", "space_group": "C2/m", "property": "band gap", "method": {"name": "HSE06, without phonons or spin–orbit coupling", "program": "dft", "known_error": "In our tests on 44 magnetic insulators of 3d metals, HSE06 missed the measured gap, mostly an edge of absorption, by 0.7 eV on average, and was usually too wide."}, "notes": ["The least direct gap is taken within one spin.", "Coordinates of k are in the reciprocal axes of the conventional cell.", "The remaining notes are on the crystal's structure and ground state.", "r²SCAN+U can choose the wrong magnetic order, or give one to a crystal that really has none.", "With a U, an order of the d orbitals can distort a crystal far more than it really does."], "structure": {"cell": {"a": 12.59, "b": 7.32, "c": 7.297, "beta": 125}, "sites": [["Cs", "4i", 0.3699, 0, 0.6245], ["Ni", "2a", 0, 0, 0], ["Co", "2c", 0, 0, 0.5], ["Co", "4e", 0.25, 0.25, 0], ["F", "4i", 0.0728, 0, 0.3219], ["F", "4i", 0.319, 0, 0.0694], ["F", "8j", 0.1266, 0.1975, 0.0642], ["F", "8j", 0.1326, 0.1972, 0.6924]], "relaxed_in": "r²SCAN+U (U = 2.4 eV on Ni and 2.3 eV on Co)", "starting_structure": "a calculated one from the Alexandria database"}, "values": {"band_gap_eV": 1.47, "gap_type": "between opposite spins", "valence_top_at": "zone-boundary point k = (1, 0, −0.5)", "conduction_bottom_at": "Γ", "least_direct_gap_eV": 2.18, "least_direct_gap_at": "zone-boundary point k = (1, 0, 0)", "sizes_of_the_largest_moments_within_atomic_spheres_μB": {"Co": 3.2, "Ni": 1.74, "F": 0.14}}, "ground_state": {"method": "r²SCAN+U", "program": "dft", "energy_above_hull_meV_per_atom": 0, "band_gap_eV": 0.61, "magnetic_order": "ferrimagnetic"}, "notes_on_the_results": {"notes": ["The valence top is in the majority spin, and the conduction bottom in the other.", "The remaining notes are on the crystal's structure and ground state.", "The crystal's relaxation began in space group R-3m with 18 atoms in the primitive cell, and didn't keep that symmetry."]}, "run_times": {"this_property": ["HSE06 single point with band energies (18 atoms, 3×3×3 k-mesh, bands at 7 k-points, spin-polarised): 1.8 min on 16 vCPUs (Intel Xeon)."]}}